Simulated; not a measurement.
{"formula": "CsUO2(NO3)3", "space_group": "R-3c", "property": "Bader charges", "method": {"name": "r²SCAN, with Bader's analysis of the density", "program": "our DFT code", "known_error": "In our tests on over 100 crystals, our DFT code's and VASP's mean charges of an element differed by 0.01 e in the median, and by about 0.3 e at most, in perchlorates, where our DFT code's match a calculation with all the electrons."}, "notes": ["Sites are numbered by element in the order of the structure's list, and are given only where an element's atoms differ by 0.05 e or more.", "A Bader charge is not an oxidation state: in a salt it's usually smaller, and in an alloy it also counts how the atoms share the space.", "Our own script averages the atoms' charges, and gives any maximum of the density on a bond between two like atoms of a non-metal or metalloid to those atoms.", "The values leave out spin–orbit coupling.", "The remaining notes are on the crystal's structure and ground state.", "Where empty 5f levels set the gap, that in r²SCAN can be far narrower than a hybrid functional's, and we haven't tested it against measurement.", "With spin–orbit coupling a gap in r²SCAN is usually too narrow, so it needn't be nearer the real one than the gap without."], "structure": {"cell": {"a": 9.688, "c": 19.514}, "sites": [["Cs", "6b", 0, 0, 0], ["U", "6a", 0, 0, 0.25], ["N", "18e", 0.3012, 0, 0.25], ["O", "12c", 0, 0, 0.1595], ["O", "18e", 0.4262, 0, 0.25], ["O", "36f", 0.0384, 0.4999, 0.9123]], "relaxed_in": "r²SCAN", "starting_structure": "a calculated one from the Materials Project"}, "values": {"mean_charges_e": {"Cs": 0.94, "U": 3.05, "N": 0.89, "O": -0.6}, "charges_of_unlike_sites_e": {"O1": -0.9, "O2": -0.47, "O3": -0.58}, "mean_basin_volumes_Å3": {"Cs": 36.0, "U": 14.8, "N": 6.1, "O": 16.7}}, "ground_state": {"method": "r²SCAN", "program": "our DFT code", "energy_above_hull_meV_per_atom": 0, "magnetic_order": "none"}, "notes_on_the_results": {"notes": ["The basins leave out 5% of the cell, where the density is under 0.001 electrons per bohr³."]}, "run_times": {"this_property": ["Our DFT code, r²SCAN single point with Bader charges (32 atoms, 80 k-points): 15 s on 16 vCPUs (AMD EPYC)."]}}